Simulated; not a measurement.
{"series": "CCHC(O)CHC* → CCHCO* + CHC*, on the clean faces of conductors", "what_changes": "the face", "about": "These values are gathered from the members' own records, and the series may have further members that aren't given here. A pair of members is compared in the methods that have both. The methods disagree on it if two put it in opposite orders, each by more than any stated margin, and it's otherwise too close to tell if one is within that margin. Signs are counted likewise. A percentage is null where the mean size is within the margin. Agreement between methods doesn't show that they're right.", "quantities": [{"quantity": "the reaction's energy, in eV", "methods_and_checks": ["Plane-wave PAW DFT. rev-vdW-DF2 made the structures and vibrations, from starts that learned potentials proposed, and r²SCAN+rVV10, optB88-vdW and RPBE are single points on those structures. optB88-vdW is close kin to rev-vdW-DF2, so their agreement shows little, and RPBE has no dispersion, so it binds large fragments too weakly. A star marks what is adsorbed. Each fragment is alone in its cell on a clean face, where a film that grows is crowded and rough. Energies are electronic, with no zero-point energy unless they say so. Against 9 binding energies of H, O and small molecules on Ru, Rh and Ir, derived from measurements, the mean absolute error was 0.33 eV (29% of the mean size) in rev-vdW-DF2, 0.49 (43%) in r²SCAN+rVV10, 0.33 (29%) in optB88-vdW and 0.29 (25%) in RPBE. In rev-vdW-DF2, all of them were too strong. RPBE's error is mostly that of NH₃ and two alkanes, which it binds too weakly or not at all. In rev-vdW-DF2, 7 differences between them of over 0.2 eV (0.61 on average) were 25% off, and 100% had the right sign. So rev-vdW-DF2 missed our pass mark (0.2 eV and 25%, with differences under 50% off and 85% right in sign). Trends between faces are barely tested. No measured case had a halogen, a precursor or a large ligand, or was on Mo or a compound."], "members": [{"member": "Rh(211)", "rev-vdW-DF2": -0.66, "r²SCAN+rVV10": -0.81, "optB88-vdW": -0.57, "RPBE": -0.64}, {"member": "Ru(0001)", "rev-vdW-DF2": 0.15, "r²SCAN+rVV10": 0.1, "optB88-vdW": 0.21, "RPBE": 0.14}], "agreement": {"margin": 0.05, "all methods but RPBE": {"on_each_member's_sign": {"agree": 2, "disagree": 0}, "on_each_pair's_order": {"agree": 1, "disagree": 0}}, "all methods": {"on_each_member's_sign": {"agree": 2, "disagree": 0}, "on_each_pair's_order": {"agree": 1, "disagree": 0}}, "r²SCAN+rVV10 against rev-vdW-DF2": {"on_each_member's_sign": {"agree": 2, "disagree": 0}, "on_each_pair's_order": {"agree": 1, "disagree": 0}, "mean_difference": -0.1, "mean_absolute_difference_as_percent_of_the_mean_size": 24.7, "mean_absolute_difference_in_changes_between_members_as_percent_of_their_mean_size": 12.3}, "optB88-vdW against rev-vdW-DF2": {"on_each_member's_sign": {"agree": 2, "disagree": 0}, "on_each_pair's_order": {"agree": 1, "disagree": 0}, "mean_difference": 0.075, "mean_absolute_difference_as_percent_of_the_mean_size": 18.5, "mean_absolute_difference_in_changes_between_members_as_percent_of_their_mean_size": 3.7}, "RPBE against rev-vdW-DF2": {"on_each_member's_sign": {"agree": 2, "disagree": 0}, "on_each_pair's_order": {"agree": 1, "disagree": 0}, "mean_difference": 0.005, "mean_absolute_difference_as_percent_of_the_mean_size": 3.7, "mean_absolute_difference_in_changes_between_members_as_percent_of_their_mean_size": 3.7}}}, {"quantity": "the barrier, as the rise from the reactants to the highest of them, the top and the products, in eV", "methods_and_checks": ["Plane-wave PAW DFT. rev-vdW-DF2 made the structures and vibrations, from starts that learned potentials proposed, and r²SCAN+rVV10, optB88-vdW and RPBE are single points on those structures. optB88-vdW is close kin to rev-vdW-DF2, so their agreement shows little, and RPBE has no dispersion, so it binds large fragments too weakly. A star marks what is adsorbed. Each fragment is alone in its cell on a clean face, where a film that grows is crowded and rough. Energies are electronic, with no zero-point energy unless they say so. Against 15 barriers of small molecules on Ru, Rh, Ir and NiAl, derived from measurements (three are those of functionals that match molecular beams, one of them RPBE), the mean absolute error was 0.41 eV (46% of the mean size) in rev-vdW-DF2, 0.50 (55%) in r²SCAN+rVV10, 0.35 (39%) in optB88-vdW and 0.16 (18%) in RPBE. On average rev-vdW-DF2 put the 7 from the gas 0.56 eV (77%) too low, the 5 splittings on the surface 0.29 eV (31%) too low and the 3 recombinations 0.28 eV (22%) too high. In rev-vdW-DF2, 29 differences between them of over 0.2 eV (0.87 on average) were 58% off, and 86% had the right sign. So rev-vdW-DF2 missed our pass mark (0.2 eV and 25%, with differences under 50% off and 85% right in sign). RPBE met it. Trends between faces are barely tested. No measured case had a halogen, a precursor or a large ligand, or was on Mo or a silicide."], "members": [{"member": "Rh(211)", "rev-vdW-DF2": 0.53, "r²SCAN+rVV10": 0.51, "optB88-vdW": 0.62, "RPBE": 0.61}, {"member": "Ru(0001)", "rev-vdW-DF2": 1.13, "r²SCAN+rVV10": 1.17, "optB88-vdW": 1.17, "RPBE": 1.17}], "agreement": {"margin": 0.05, "all methods but RPBE": {"on_each_member's_sign": {"agree": 2, "disagree": 0}, "on_each_pair's_order": {"agree": 1, "disagree": 0}}, "all methods": {"on_each_member's_sign": {"agree": 2, "disagree": 0}, "on_each_pair's_order": {"agree": 1, "disagree": 0}}, "r²SCAN+rVV10 against rev-vdW-DF2": {"on_each_member's_sign": {"agree": 2, "disagree": 0}, "on_each_pair's_order": {"agree": 1, "disagree": 0}, "mean_difference": 0.01, "mean_absolute_difference_as_percent_of_the_mean_size": 3.6, "mean_absolute_difference_in_changes_between_members_as_percent_of_their_mean_size": 10.0}, "optB88-vdW against rev-vdW-DF2": {"on_each_member's_sign": {"agree": 2, "disagree": 0}, "on_each_pair's_order": {"agree": 1, "disagree": 0}, "mean_difference": 0.065, "mean_absolute_difference_as_percent_of_the_mean_size": 7.8, "mean_absolute_difference_in_changes_between_members_as_percent_of_their_mean_size": 8.3}, "RPBE against rev-vdW-DF2": {"on_each_member's_sign": {"agree": 2, "disagree": 0}, "on_each_pair's_order": {"agree": 1, "disagree": 0}, "mean_difference": 0.06, "mean_absolute_difference_as_percent_of_the_mean_size": 7.2, "mean_absolute_difference_in_changes_between_members_as_percent_of_their_mean_size": 6.7}}}]}